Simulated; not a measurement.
{"formula": "FeAu4", "space_group": "I4/mmm", "property": "relaxed structure and formation energy", "method": {"name": "r²SCAN", "program": "dft", "known_error": "On magnetic metals in our tests, it missed measured formation enthalpies by 0.08 eV per atom and volumes by 2% on average. Its competing phases and elements may have used any of our builds. Put on one zero, their energies agreed within 0.13 meV per atom in nine of ten, but about one magnetic run in fifty ended in another state."}, "notes": ["A learned potential took the relaxation's first steps, and DFT finished it. No distortion of lower symmetry was looked for, except any that an order of spins or orbitals brings, so the crystal may be unstable against one.", "The values with spin–orbit coupling rest on a further run, with no atom moved and the spins started along c. All the others leave it out.", "The hull is built from a list of measured and predicted phases of these elements, in the same method. Most of those were relaxed by a learned potential and then loosely by DFT, which in a few left the potential's cell as it was.", "In our tests the cohesive energies of 22 transition metals missed by 0.4 eV per atom on average, and a compound carries its elements' errors in proportion.", "The states at the Fermi level are averaged over about 0.1 eV.", "A label such as Au1 counts that element's sites, in the structure's order.", "The formation energy is relative to ferromagnetic bcc Fe and fcc Au.", "r²SCAN puts the magnetic metals Cr, Fe and Co too low in energy beside many of their compounds, so one that has been made can seem unstable, most of all where that element is among its competing phases. In our tests, the formation energies of CoSb, Co₂P, Zr₂Co, HfCo₂, FeGe, FeSi and Cr₃Si lay about 0.1 to 0.2 eV per atom above measured ones, but those of Pt's alloys with Cr or Fe (CrPt₃, FePt, FePt₃ and Fe₃Pt) lay about as far below.", "r²SCAN can give a metal moments that are too large, or that the real one lacks, and can choose the wrong order."], "structure": {"cell": {"a": 2.872, "c": 20.126}, "sites": [["Fe", "2a", 0, 0, 0], ["Au", "4e", 0, 0, 0.1975], ["Au", "4e", 0, 0, 0.4096]], "relaxed_in": "r²SCAN", "before_relaxation": {"source": "a calculated one from the Alexandria database", "space_group": "I4/mmm", "cell": {"a": 2.893, "c": 20.31}, "sites": [["Fe", "2a", 0, 0, 0], ["Au", "4e", 0, 0, 0.1971], ["Au", "4e", 0, 0, 0.4102]]}}, "values": {"formation_energy_eV_per_atom": 0.031, "energy_above_hull_meV_per_atom": 31, "cohesive_energy_eV_per_atom": 3.64, "band_gap_eV": 0.0, "states_at_fermi_level_per_eV_per_atom": 0.42, "unenhanced_sommerfeld_coefficient_mJ_per_K2_per_mol_of_atoms": 1.0, "density_g_per_cm3": 16.88, "volume_Å3_per_atom": 16.6, "magnetic_order": "ferromagnetic", "kind_of_order_is_decided_in_this_method": true, "net_moment_μB_per_formula_unit": 3.22, "formation_energy_with_spin_orbit_eV_per_atom": 0.022, "band_gap_with_spin_orbit_eV": 0.0, "states_at_fermi_level_with_spin_orbit_per_eV_per_atom": 0.42, "dimensions_of_bonding": 3, "is_polar": false, "nearest_neighbours_Å": {"Fe–Au": 2.73, "Au–Au": 2.87}, "neighbours": {"Fe": "8 Au at 2.73 Å and 4 Fe at 2.87 Å [cuboctahedron]", "Au1": "12 Au (4 at 2.87, 4 at 2.93 and 4 at 2.96 Å) [cuboctahedron]", "Au2": "4 Fe at 2.73 Å and 8 Au (4 at 2.87 and 4 at 2.96 Å) [cuboctahedron]"}, "lowest_mixture_of_other_formulas": [{"formula": "Au", "share_of_atoms": 0.8}, {"formula": "Fe", "share_of_atoms": 0.2}], "energy_above_that_mixture_meV_per_atom": 31}, "measured": ["Measured on FeAu4 (alloy, Fm-3m): saturation moment per atom 0.52 μB (saturation magnetisation at 5 K)."], "notes_on_the_results": {"notes": ["Another structure of this formula, one built by analogy with a form of MnAu₄, in space group I4/m, lies 21 meV per atom above the crystal."]}, "run_times": {"relaxation_and_ground_state": ["The learned potential PET-OMat, first guess at the structure, which DFT may not use (5 atoms): 10 s on 4 vCPUs (AMD EPYC).", "r²SCAN single point, 9 runs: from 6 s (5 atoms, 512 k-points, light settings) to 18 s (5 atoms, 1,152 k-points, spin-polarised) on 4 vCPUs (AMD EPYC), summing to 2.0 min.", "r²SCAN single point, 7 runs (spin-polarised): from 11 s (10 atoms, 576 k-points) to 64 s (20 atoms, 400 k-points, light settings) on 16 vCPUs (AMD EPYC), summing to 3.6 min.", "r²SCAN relaxation (5 atoms, 484 k-points, spin-polarised, 5 steps): 20 s on 4 vCPUs (AMD EPYC).", "r²SCAN relaxation, 3 runs (spin-polarised): from 14 s (5 atoms, 1,152 k-points, 5 steps) to 37 s (10 atoms, 560 k-points, 5 steps) on 16 vCPUs (AMD EPYC), summing to 76 s.", "r²SCAN single point (10 atoms, 256 k-points, spin-polarised, light settings): 34 s on 4 vCPUs (AMD EPYC).", "r²SCAN single point (10 atoms, 576 k-points, spin-polarised): 55 s on 16 vCPUs (AMD EPYC).", "r²SCAN single point with band energies (5 atoms, 1,152 k-points, bands at 245 k-points, spin-polarised): 15 s on 16 vCPUs (AMD EPYC).", "r²SCAN single point with density of states (5 atoms, 200 k-points, 1,600-point k-mesh for the density of states, spin-polarised): 18 s on 4 vCPUs (AMD EPYC).", "r²SCAN+SOC single point with density of states (5 atoms, 200 k-points, 1,600-point k-mesh for the density of states): 19 s on 16 vCPUs (AMD EPYC).", "Together these used 1.9 vCPU-hours."]}}